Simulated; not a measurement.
{"formula": "Pd9PtSn2", "space_group": "P4/mmm", "property": "orbital make-up of the electronic states", "method": {"name": "r²SCAN, with Löwdin's projections of the states", "program": "our DFT code", "known_error": "In our tests on 61 crystals, our DFT code and VASP agreed within 0.05 eV on a centre and 1 point on a share nine times in ten, but another choice of orbitals often changes a share by 10 to 60% of itself, and typically moves a centre by 0.1 eV, or by 0.3 for an early metal's d and 0.7 for a metal's p."}, "notes": ["Our DFT code projects the states on free atoms' orbitals, made orthogonal by Löwdin's method, and our own script averages over energy, so counts and shares are approximate.", "A shell's centre is the mean energy of the middle 80% of its filled states, over all its element's atoms, and its marks are the means around their 10% and 90% points. Its count includes its share of the bonds, so a formally empty shell has one too.", "Energies are from the Fermi level, and states are counted down to −12 eV, or −17 for Sn 5s and Sn 5p. A shell may have gaps between its marks, so its centre is a mean and needn't be a level. Weight in a distant band can pull a mark far out, and the centre too.", "Densities of states are of both spins, and are converged to about 5%, except beside narrow peaks and in dips. Those at the Fermi level are averaged over about 0.1 eV, so beside a steep edge they take in its tail.", "The rest of the states lies in shells that aren't named, such as most elements' outer s, or in no orbital, as between the atoms. Most metals' empty p shells aren't projected on, so their neighbours' counts and shares take in part of that weight.", "These states are calculated without spin–orbit coupling, which would split Pt 5d and Sn 5p."], "structure": {"cell": {"a": 3.996, "c": 11.764}, "sites": [["Pd", "1a", 0, 0, 0], ["Pd", "2e", 0, 0.5, 0.5], ["Pd", "2g", 0, 0, 0.3314], ["Pd", "4i", 0, 0.5, 0.1651], ["Pt", "1c", 0.5, 0.5, 0], ["Sn", "2h", 0.5, 0.5, 0.3291]], "relaxed_in": "r²SCAN", "starting_structure": "a calculated one from the Alexandria database"}, "values": {"filled_shells": {"Pd 4d": {"electrons_per_atom": 9.3, "centre_eV": -2.71, "lower_mark_eV": -4.7, "upper_mark_eV": -0.7}, "Pt 5d": {"electrons_per_atom": 9.0, "centre_eV": -2.63, "lower_mark_eV": -4.8, "upper_mark_eV": -0.4}, "Sn 5s": {"electrons_per_atom": 1.4, "centre_eV": -7.99, "lower_mark_eV": -9.6, "upper_mark_eV": -1.5}, "Sn 5p": {"electrons_per_atom": 2.4, "centre_eV": -4.34, "lower_mark_eV": -5.9, "upper_mark_eV": -1.5}}, "states_at_the_fermi_level_per_eV_per_atom": 0.61, "mean_states_per_eV_per_atom_in_ranges_from_the_fermi_level": {"−1.5 to 0 eV": 1.32, "−0.3 to 0 eV": 1.13, "0 to 0.3 eV": 0.51, "0 to 1.5 eV": 0.37}, "shares_at_the_fermi_level_percent": {"Pd 4d": 71, "Pt 5d": 12, "Sn 5p": 7, "Sn 5s": 2, "the rest": 8}, "states_at_the_fermi_level_per_eV_per_atom_of_its_element": {"Pd 4d": 0.57, "Pt 5d": 0.88, "Sn 5s": 0.075, "Sn 5p": 0.26}}, "ground_state": {"method": "r²SCAN", "program": "our DFT code", "energy_above_hull_meV_per_atom": 23, "magnetic_order": "none"}, "notes_on_the_results": {"notes": ["Within 1.5 eV of the Fermi level the density of states, per eV and atom and averaged over about 0.1 eV, is highest (1.89) at the lower end of that range. Within 1.5 eV of the Fermi level it is lowest (0.24) at +1.05 eV."]}, "run_times": {"this_property": ["Our DFT code, r²SCAN single point with density of states (12 atoms, 243 k-points, 1,734-point k-mesh for the density of states): 20 s on 16 vCPUs (AMD EPYC)."]}}